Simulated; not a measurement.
{"formula": "ZnGa2O4", "space_group": "Fd-3m", "property": "relaxed structure and ground state", "method": {"name": "RPBE", "program": "dft", "in_general": "The crystal is relaxed with density functional theory in a plane-wave PAW code, using RPBE, a GGA functional, with spin. DFT starts from a learned potential's guess (PET-MAD or PET-OMat) where that lies near the starting structure, and from the starting structure too where the guess goes far. A few collinear magnetic orders are tried wherever a moment survives, and the relaxation keeps the starting symmetry unless such an order lowers it. All this is at 0 K, for perfectly ordered crystals, without zero-point energy, spin–orbit coupling, a Hubbard U or long-range dispersion forces."}, "values": {"volume_Å3_per_atom": 11.08, "density_g_per_cm3": 5.76, "formation_energy_eV_per_atom": -1.597, "band_gap_eV": 2.24, "least_direct_gap_eV": 2.41, "magnetic_order": "none"}, "structure": {"origin_choice": 2, "cell": {"a": 8.528}, "sites": [["Zn", "8a", 0.125, 0.125, 0.125], ["Ga", "16d", 0.5, 0.5, 0.5], ["O", "32e", 0.2618, 0.2618, 0.2618]], "relaxed_in": "RPBE", "starting_structure": "a calculated one from the Materials Project", "before_relaxation": {"space_group": "Fd-3m", "origin_choice": 2, "cell": {"a": 8.342}, "sites": [["Zn", "8a", 0.125, 0.125, 0.125], ["Ga", "16d", 0.5, 0.5, 0.5], ["O", "32e", 0.2615, 0.2615, 0.2615]]}}, "notes_on_the_results": {"notes": ["Relaxed ZnGa₂O₄: space group Fd-3m, 14 atoms in the primitive cell, 11.08 Å³ per atom, 5.76 g/cm³", "Neighbours: Zn has 4 O at 2.02 Å [ZnO₄ tetrahedron]. Ga has 6 O at 2.04 Å [GaO₆ octahedron, angles 84 to 96°]. O has 1 Zn at 2.02 Å and 3 Ga at 2.04 Å. The shortest Ga–Ga distance is 3.02 Å, Zn–Ga 3.54 Å and Zn–Zn 3.69 Å.", "Formation energy: −1.597 eV per atom, from hcp Zn (space group P6_3/mmc), α-Ga (space group Cmce) and O₂ molecules.", "Magnetism: no moments survive from a start with parallel spins.", "Band gap (RPBE): 2.24 eV, indirect, from a point near k = (0.56, 0.56, 0) to Γ. The least direct gap is 2.41 eV, at Γ. Here k is in the reciprocal axes of the conventional cell."]}, "run_times": {"this_calculation": ["RPBE single point, 2 runs (14 atoms): 3 s (6×6×6 k-mesh) and 4 s (4×4×4 k-mesh, spin-polarised) on 4 vCPUs.", "RPBE relaxation (14 atoms, 4×4×4 k-mesh, 5 steps): 5 s on 4 vCPUs (AMD EPYC).", "RPBE single point with band energies, 2 runs (14 atoms, 4×4×4 k-mesh): 2 s (bands at 9 k-points) and 3 s (bands at 33 k-points) on 4 vCPUs (AMD EPYC).", "Together these used 68 vCPU-seconds."]}}